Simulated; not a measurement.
{"formula": "BaIrSi", "space_group": "Cmce", "property": "plasma frequency and Fermi velocity", "method": {"name": "r²SCAN", "program": "The DFT code and BoltzTraP2 26.3.1", "known_error": "In our tests on 28 metals, its plasma frequencies missed the measured ones by 13% in the median and were mostly too high, most of all in the magnets Fe and FeSn, at 1.7 and 2.6 times the measured."}, "notes": ["BoltzTraP2 interpolated the bands from 298 irreducible k-points. The sums over the Fermi surface are at 300 K, without spin–orbit coupling. The plasma frequency is Drude's, unscreened. All electrons are taken to have one mean free path λ, which isn't calculated. Correlations that make electrons heavier are left out."], "caution": "The crystal's structure or ground state is in some doubt; see the notes after the results.", "values": {"plasma_frequency_eV": 2.69, "rms_fermi_velocity_1e5_m_per_s": 4.54, "resistivity_times_mean_free_path_1e-16_ohm_m2": 33.9, "lowest_plasma_frequency_eV": 0.99, "highest_plasma_frequency_eV": 3.44, "resistivity_times_mean_free_path_along_best_axis_1e-16_ohm_m2": 21.5, "resistivity_times_mean_free_path_along_worst_axis_1e-16_ohm_m2": 156}, "structure": {"cell": {"a": 10.29, "b": 7.849, "c": 7.834}, "sites": [["Ba", "8d", 0.1889, 0, 0], ["Ir", "8f", 0, 0.1284, 0.371], ["Si", "8f", 0, 0.1664, 0.6662]], "relaxed_in": "r²SCAN", "starting_structure": "a calculated one from the Alexandria database"}, "ground_state": {"method": "r²SCAN", "program": "dft", "energy_above_hull_meV_per_atom": 0, "magnetic_order": "none"}, "notes_on_the_results": {"notes": ["The plasma frequency is 3.44 eV along c, 2.98 along b and 0.99 along a, with a root mean square of 2.69. On their own k-mesh, these sums have 0.35 states per eV and atom at the Fermi level.", "The resistivity times λ is 21.5 × 10⁻¹⁶ Ω m² along c, 28.2 along b and 156 along a, with a harmonic mean of 33.9.", "The remaining notes are on the crystal's structure and ground state.", "Learned potentials relaxed some other structures of this formula and put them higher, and DFT didn't calculate them, so one may still be lower."]}, "run_times": {"this_property": ["r²SCAN single point with band energies, 5 runs (12 atoms, 144 k-points): from 10 s (bands at 48 k-points) to 29 s (bands at 320 k-points) on 16 vCPUs (AMD EPYC), summing to 1.9 min.", "BoltzTraP2, band interpolation and Boltzmann transport, 3 runs (12 atoms): from 3 s (4 bands, 48 irreducible k-points) to 4 s (5 bands, 298 irreducible k-points) on 4 vCPUs (AMD EPYC), summing to 11 s.", "Together these used 31 vCPU-minutes."]}}